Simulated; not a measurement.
{"material": "amorphous SiO₂/largely crystalline HfO₂ with an oxide layer of Lu, at 3.6×10¹⁴ cations/cm²", "family": "thinner and thicker dipole layers between amorphous silica and largely crystalline hafnia", "design": {"dopant": "Lu", "codopant": null, "share": 50, "cations": 4}, "added_cations_1e14_per_cm2": {"Lu": 3.63}, "method": "Learned potentials made this structure. NEP89 quenched the two films, and PET-MAD relaxed them, and then, with every mass set to 25 u, melted the middle of the stack at 5000 K, held it at 3200 K for 4.5 ps, cooled it to 1400 K in 9 ps and then to 100 K, and relaxed it. r²SCAN at 500 eV (PAW, Γ point, dipole correction) then relaxed it for up to 12 steps, towards 0.12 eV/Å. Atoms tagged 0 stayed where the potentials put them, and those tagged 2 moved as one body. The undoped stacks' and crystalline oxides' values were calculated beforehand in the DFT code, with the same PAW files. A threshold shift is the vacuum step of a blank, which is the same stack with a layer of HfO₂, less this stack's. The blank's layer has as many cations as this one. What HSE06 adds to the blank is taken from a blank with eight. No cell was tested for whether bonds still join the silica to the hafnia.", "check_against_measurements": "At this dose the method failed its check. With La, Al and Y, mean shifts from the blank were 0.165 V off, where predicting no shift gives 0.166, though the three came out in the measured order. From the stack with no layer, which wasn't the check's zero, they were 0.05 V off. The measured values were interpolated or scaled from other doses, and the other elements and quantities are unchecked at this one. No measured shift was compared for Lu.", "limits": "There is no silicon channel, gate metal or fixed charge, and the layer was put at the interface by hand. The potentials have no explicit long-range electrostatics. PET-MAD's energies favour large dipoles more than r²SCAN's do, so it probably exaggerates differences between layers. The slab's free faces can set its gap. The melt's height is fixed by an assumed volume for each oxide, which the added thickness mostly repeats.", "note": "This is one small glass. Its step scatters from glass to glass by 0.6 to 1.2 V, depending on the layer, so only the mean of many is a prediction. A state's shares are as the DFT code divides it among the atoms, and another division would give other shares.", "zero_of_the_shifts": "The blank only adds HfO₂ to HfO₂, which should shift nothing, yet its vacuum step lies 0.21 ± 0.05 V from that of the stack with no layer, for an unknown cause. So the zero of these shifts is unsure by about that much, and those from the blank were mostly more negative than the measured ones. This layer's mean shift is negative from the blank and positive from the stack with no layer, so the calculation doesn't show which way it moves a threshold.", "threshold_shift_of_all_cells_V": {"mean": -0.047, "standard_error": 0.087, "cells": 128, "mean_from_the_stack_with_no_layer": 0.166}, "r2SCAN": {"vacuum_step_hafnia_less_silica_eV": -0.244, "slab_gap_eV": 4.067, "highest_filled_state_shares": {"O": 0.82, "Si": 0.0, "Hf": 0.01, "Lu": 0.16}, "lowest_empty_state_shares": {"O": 0.67, "Si": 0.18, "Hf": 0.09, "Lu": 0.06}, "threshold_shift_V": -1.574, "largest_force_left_eV_per_angstrom": 0.119, "dopants": {"Lu": {"effective_coordination_number": 4.75, "oxygen_bond_angstrom": 2.176, "share_of_its_oxygens_on_Si": 0.33, "share_of_its_oxygens_on_Hf": 0.67}}, "Si_O_Si_bridges": 44, "oxygens_on_one_Si": 8, "O_O_bonds": 0}, "structure_from_the_learned_potentials": {"cell_angstrom": [10.5, 10.5, 28.0], "elements": "O O O Si O O Si Si O O O O O O Si O O Si Si O O O Si O O Si Si Si Si O O O Si Si O O O O O O O O O Si O Si O O O O O O Si Si Si O Si O Si O Si O O Si O Si Si O O O O O O O Hf Hf O O O Hf O O O Hf O Hf Hf O O O O Hf O Hf O O Hf O Hf O Hf O O Hf O Hf O O O O O O Hf O O O O Hf Hf Hf O O O O O Hf O Hf O O O Hf Hf Hf O O Hf O Hf O O O O O Lu Lu O Lu O Lu O O O O", "tags": "0101010001001100011110011111000000101000011100110011001110000000111100112121111221111222211111112111122221221222211122112221111212112112212211211111111111", "positions_angstrom": [[1.491, 1.993, 9.015], [2.83, 3.994, 10.64], [9.067, 2.102, 5.509], [8.46, 3.062, 13.422], [9.126, 8.83, 7.666], [4.302, 3.389, 16.076], [10.117, 4.784, 8.39], [3.852, 3.66, 6.678], [1.049, 8.034, 7.733], [5.967, 8.449, 9.472], [8.272, 7.332, 5.666], [5.706, 0.946, 8.236], [7.524, 2.347, 9.631], [0.185, 10.245, 8.891], [5.2, 6.271, 7.292], [8.322, 10.027, 5.471], [3.523, 3.583, 8.238], [0.589, 0.939, 9.825], [2.5, 4.577, 12.118], [0.888, 4.242, 12.183], [8.121, 7.971, 11.193], [2.605, 4.09, 5.765], [10.39, 8.672, 8.669], [1.458, 0.225, 11.04], [9.967, 6.494, 12.469], [8.821, 2.975, 10.396], [6.906, 8.899, 10.715], [0.036, 5.13, 13.205], [1.323, 4.971, 6.14], [8.034, 4.657, 5.862], [4.728, 7.453, 6.286], [4.507, 6.543, 8.74], [7.152, 0.854, 8.987], [3.943, 8.838, 6.582], [3.742, 8.242, 10.782], [4.949, 4.838, 6.588], [9.666, 4.343, 9.897], [9.481, 3.463, 7.686], [6.614, 1.457, 5.79], [8.233, 0.871, 7.768], [0.058, 4.29, 5.4], [7.458, 10.32, 10.168], [9.356, 4.336, 13.955], [4.392, 8.05, 9.312], [1.112, 4.947, 7.768], [1.286, 8.006, 6.121], [9.896, 1.728, 10.571], [3.625, 1.625, 10.368], [4.82, 10.1, 6.155], [6.773, 6.34, 7.553], [8.284, 3.377, 11.841], [10.38, 7.935, 10.122], [9.26, 3.594, 6.069], [5.319, 1.043, 6.645], [2.86, 2.836, 9.51], [3.733, 10.308, 12.39], [2.859, 0.91, 11.605], [9.29, 6.03, 7.751], [9.034, 8.709, 6.042], [0.013, 8.662, 5.392], [8.076, 6.075, 6.669], [2.578, 8.879, 5.732], [1.52, 6.485, 5.643], [8.101, 0.973, 6.145], [9.261, 1.689, 13.653], [4.371, 8.816, 12.177], [9.689, 7.877, 11.622], [10.204, 8.981, 12.714], [3.565, 8.89, 8.161], [4.25, 2.17, 6.249], [2.179, 1.78, 12.763], [4.095, 8.132, 13.614], [6.732, 5.454, 21.901], [1.214, 2.566, 15.911], [4.02, 5.691, 22.001], [4.543, 8.939, 18.325], [2.637, 5.717, 16.548], [10.444, 6.178, 16.696], [0.085, 8.93, 16.513], [4.137, 1.788, 22.041], [8.044, 0.339, 22.043], [2.157, 7.795, 15.194], [7.362, 5.32, 16.672], [9.402, 9.136, 18.252], [0.71, 10.143, 18.713], [6.802, 7.381, 21.215], [1.238, 3.647, 20.432], [5.098, 7.404, 22.434], [10.318, 3.571, 22.02], [5.15, 8.895, 16.276], [10.461, 7.503, 18.8], [3.216, 6.206, 14.351], [5.134, 5.831, 15.036], [8.378, 2.37, 17.908], [8.084, 1.369, 19.641], [2.77, 9.224, 17.202], [9.394, 9.161, 21.836], [2.474, 6.833, 18.991], [3.822, 5.353, 18.277], [4.854, 3.605, 18.606], [4.64, 1.847, 17.519], [7.861, 8.139, 22.608], [8.147, 6.264, 20.07], [9.01, 5.19, 21.595], [5.527, 2.037, 20.608], [1.099, 0.565, 16.944], [2.551, 2.197, 20.959], [4.73, 5.478, 20.186], [8.091, 7.721, 17.64], [2.166, 5.103, 21.438], [2.815, 0.08, 22.2], [8.319, 9.094, 20.126], [6.222, 3.959, 20.453], [2.8, 6.149, 12.34], [3.241, 9.559, 19.868], [1.947, 4.162, 18.513], [10.093, 6.85, 22.081], [4.01, 9.018, 21.67], [6.154, 4.088, 15.647], [3.53, 9.441, 15.276], [4.467, 3.738, 22.515], [5.328, 0.098, 22.161], [7.855, 3.378, 21.499], [1.001, 5.607, 14.42], [9.693, 3.859, 17.501], [0.98, 4.363, 16.734], [7.624, 4.041, 18.992], [9.222, 1.883, 21.378], [4.216, 0.823, 15.619], [0.042, 0.433, 21.988], [5.009, 6.971, 17.99], [8.797, 5.77, 18.18], [6.664, 0.198, 20.535], [1.499, 7.509, 17.297], [1.672, 0.133, 14.936], [2.713, 7.431, 21.896], [1.524, 0.301, 20.467], [6.707, 2.418, 16.848], [1.13, 6.908, 20.689], [5.635, 8.852, 20.267], [0.169, 1.971, 19.906], [10.347, 5.176, 19.98], [0.672, 8.877, 20.804], [5.582, 0.222, 18.48], [0.355, 0.5, 13.216], [2.96, 2.295, 14.725], [5.956, 9.035, 12.007], [10.136, 7.635, 14.774], [8.166, 7.662, 14.728], [6.632, 7.308, 16.014], [2.718, 1.375, 17.884], [3.243, 4.097, 13.517], [7.019, 3.231, 14.118], [9.506, 0.786, 17.235]]}, "structure_after_r2SCAN": {"cell_angstrom": [10.5, 10.5, 28.0], "elements": "O O O Si O O Si Si O O O O O O Si O O Si Si O O O Si O O Si Si Si Si O O O Si Si O O O O O O O O O Si O Si O O O O O O Si Si Si O Si O Si O Si O O Si O Si Si O O O O O O O Hf Hf O O O Hf O O O Hf O Hf Hf O O O O Hf O Hf O O Hf O Hf O Hf O O Hf O Hf O O O O O O Hf O O O O Hf Hf Hf O O O O O Hf O Hf O O O Hf Hf Hf O O Hf O Hf O O O O O Lu Lu O Lu O Lu O O O O", "tags": "0101010001001100011110011111000000101000011100110011001110000000111100112121111221111222211111112111122221221222211122112221111212112112212211211111111111", "positions_angstrom": [[1.491, 1.993, 9.015], [2.501, 4.205, 10.489], [9.067, 2.102, 5.509], [8.151, 3.291, 13.366], [9.126, 8.83, 7.666], [3.832, 3.78, 15.901], [10.117, 4.784, 8.39], [3.852, 3.66, 6.678], [1.049, 8.034, 7.733], [5.917, 8.488, 9.445], [8.272, 7.332, 5.666], [5.706, 0.946, 8.236], [7.544, 2.344, 9.611], [0.134, 10.259, 8.89], [5.2, 6.271, 7.292], [8.322, 10.027, 5.471], [3.523, 3.583, 8.238], [0.574, 0.953, 9.813], [2.2, 4.791, 11.982], [0.604, 4.348, 12.155], [7.998, 7.93, 11.106], [2.605, 4.09, 5.765], [10.39, 8.672, 8.669], [1.478, 0.227, 10.972], [9.825, 6.704, 12.575], [8.796, 3.014, 10.402], [6.818, 8.929, 10.71], [-0.185, 5.258, 13.215], [1.323, 4.971, 6.14], [8.034, 4.657, 5.862], [4.728, 7.453, 6.286], [4.507, 6.543, 8.74], [7.152, 0.854, 8.987], [3.943, 8.838, 6.582], [3.679, 8.325, 10.759], [4.949, 4.838, 6.588], [9.669, 4.347, 9.882], [9.481, 3.463, 7.686], [6.614, 1.457, 5.79], [8.233, 0.871, 7.768], [0.058, 4.29, 5.4], [7.439, 10.331, 10.178], [9.059, 4.554, 13.918], [4.358, 8.054, 9.316], [1.112, 4.947, 7.768], [1.286, 8.006, 6.121], [9.898, 1.753, 10.639], [3.586, 1.851, 10.435], [4.82, 10.1, 6.155], [6.773, 6.34, 7.553], [8.151, 3.537, 11.755], [10.323, 7.94, 10.114], [9.26, 3.594, 6.069], [5.319, 1.043, 6.645], [2.772, 2.953, 9.512], [3.685, 10.502, 12.372], [2.765, 1.064, 11.592], [9.29, 6.03, 7.751], [9.034, 8.709, 6.042], [0.013, 8.662, 5.392], [8.076, 6.075, 6.669], [2.578, 8.879, 5.732], [1.52, 6.485, 5.643], [8.101, 0.973, 6.145], [8.919, 1.904, 13.618], [4.254, 8.976, 12.145], [9.553, 7.983, 11.573], [9.888, 9.23, 12.554], [3.565, 8.89, 8.161], [4.25, 2.17, 6.249], [1.942, 1.962, 12.615], [3.806, 8.329, 13.536], [6.202, 5.877, 21.678], [0.731, 2.907, 15.784], [3.489, 6.114, 21.778], [4.016, 9.342, 18.129], [2.194, 6.175, 16.389], [9.951, 6.588, 16.39], [-0.417, 9.357, 16.29], [3.606, 2.211, 21.817], [7.513, 0.762, 21.82], [1.664, 8.13, 14.906], [6.906, 5.687, 16.443], [8.888, 9.566, 18.038], [0.204, 10.538, 18.493], [6.271, 7.804, 20.992], [0.707, 4.07, 20.209], [4.568, 7.827, 22.211], [9.787, 3.994, 21.797], [4.655, 9.293, 16.093], [9.952, 7.897, 18.552], [2.8, 6.506, 14.245], [4.701, 6.156, 14.894], [7.913, 2.789, 17.721], [7.554, 1.789, 19.424], [2.26, 9.598, 16.948], [8.864, 9.584, 21.613], [1.977, 7.286, 18.776], [3.336, 5.764, 18.081], [4.388, 4.023, 18.398], [4.148, 2.24, 17.343], [7.33, 8.562, 22.384], [7.616, 6.687, 19.847], [8.48, 5.614, 21.372], [4.997, 2.46, 20.384], [0.599, 0.947, 16.729], [2.02, 2.62, 20.736], [4.2, 5.901, 19.963], [7.617, 8.124, 17.394], [1.635, 5.526, 21.215], [2.284, 0.503, 21.977], [7.789, 9.517, 19.903], [5.691, 4.382, 20.23], [2.284, 6.385, 12.23], [2.709, 9.984, 19.647], [1.471, 4.6, 18.311], [9.563, 7.274, 21.858], [3.479, 9.44, 21.447], [5.726, 4.425, 15.447], [3.06, 9.802, 15.053], [3.937, 4.161, 22.292], [4.797, 0.521, 21.938], [7.324, 3.801, 21.276], [0.848, 5.506, 14.436], [9.222, 4.281, 17.284], [0.505, 4.743, 16.515], [7.144, 4.458, 18.784], [8.691, 2.306, 21.154], [3.744, 1.195, 15.436], [-0.488, 0.856, 21.765], [4.536, 7.385, 17.796], [8.315, 6.173, 17.985], [6.133, 0.621, 20.312], [1.007, 7.91, 17.07], [1.235, 0.49, 14.74], [2.183, 7.854, 21.673], [0.993, 0.724, 20.244], [6.235, 2.799, 16.672], [0.599, 7.331, 20.466], [5.104, 9.275, 20.044], [-0.376, 2.404, 19.66], [9.815, 5.596, 19.746], [0.141, 9.3, 20.58], [5.07, 0.613, 18.274], [0.016, 0.777, 12.998], [2.51, 2.686, 14.589], [5.849, 9.123, 11.979], [9.508, 8.029, 14.664], [7.565, 8.109, 14.47], [6.102, 7.679, 15.849], [2.243, 1.731, 17.704], [3.097, 4.32, 13.256], [6.679, 3.548, 13.949], [8.994, 1.17, 17.048]]}, "run_times": ["melt and quench of 2 cells with the learned potential PET-MAD, 64 runs (154 atoms): 1,735 to 4,875 s each on 4 vCPUs (AMD EPYC, Intel Xeon).", "r²SCAN relaxation, 128 runs (154 atoms): 93 to 988 s each on 16 vCPUs (AMD EPYC, Intel Xeon).", "HSE06 single point, 4 runs (154 atoms): 385 to 633 s each on 16 vCPUs (AMD EPYC, Intel Xeon)."]}